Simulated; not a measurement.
{"formula": "BaHo2CoO5", "space_group": "Pnma", "property": "magnetic ground state among collinear orders", "method": {"name": "r²SCAN+U (U = 2.3 eV on Co)", "program": "our DFT code", "known_error": "On oxides and halides with a U in our tests, it told rightly whether a magnet has a net moment or is an antiferromagnet in 158 of 184, missed measured ordered moments by 0.3 μB on average, and gave an order to 10 of 11 that really have none. Its competing phases and elements may have used any of our builds. Put on one zero, their energies agreed within 0.13 meV per atom in nine of ten, but about one magnetic run in fifty ended in another state."}, "notes": ["The moments are spins alone, and a site's is that within a sphere whose radius is about 0.4 of its atom's shortest bond.", "A label such as O1 counts that element's sites, in the structure's order.", "Ho is calculated as trivalent, with its 4f electrons held in the core, so their moment and levels are left out. Its PAW file is pslibrary's, regenerated with an added f projector that was set by agreement with VASP.", "In our tests on oxides, the gap in r²SCAN with a U missed measured ones by 0.5 eV on average, and was about as often too wide as too narrow."], "caution": "Some of these results are doubtful; see the notes after them.", "values": {"magnetic_order_without_4f_moments": "antiferromagnetic", "kind_of_order_is_decided_in_this_method": true, "net_moment_without_4f_moments_μB_per_formula_unit": 0.0, "site_moments_without_4f_moments_μB": {"Co": [2.49, -2.49], "O1": [0.06, -0.06], "O2": [0.05, -0.05], "O3": [0.05, -0.05]}, "list_of_orders": [{"order": "the ground state's order (spins opposed in half of the Co–Co pairs at 5.11 Å, half at 5.43 Å, none at 6.17 Å and all at 7.03 Å)", "energy_meV_per_magnetic_atom": -1.5}, {"order": "spins opposed in half of the Co–Co pairs at 5.11 Å, half at 5.43 Å, none at 6.17 Å and none at 7.03 Å", "energy_meV_per_magnetic_atom": -1.5}, {"order": "spins opposed in none of the Co–Co pairs at 5.11 Å, all at 5.43 Å, all at 6.17 Å and none at 7.03 Å", "energy_meV_per_magnetic_atom": -1.2}, {"order": "spins opposed in half of the Co–Co pairs at 5.11 Å, half at 5.43 Å, half at 6.17 Å and all at 7.03 Å", "energy_meV_per_magnetic_atom": -0.9}, {"order": "spins opposed in all of the Co–Co pairs at 5.11 Å, none at 5.43 Å, all at 6.17 Å and none at 7.03 Å", "energy_meV_per_magnetic_atom": -0.6}, {"order": "parallel spins", "energy_meV_per_magnetic_atom": 0}]}, "structure": {"cell": {"a": 12.227, "b": 5.692, "c": 7.03}, "sites": [["Ba", "4c", 0.0992, 0.25, 0.0789], ["Ho", "4c", 0.2083, 0.25, 0.6211], ["Ho", "4c", 0.4256, 0.25, 0.9016], ["Co", "4c", 0.3468, 0.25, 0.307], ["O", "4c", 0.3977, 0.25, 0.577], ["O", "8d", 0.0654, 0.5029, 0.6665], ["O", "8d", 0.2247, 0.4991, 0.3618]], "relaxed_in": "r²SCAN+U (U = 2.3 eV on Co)", "starting_structure": "a measured one from the Crystallography Open Database"}, "ground_state": {"method": "r²SCAN+U", "program": "our DFT code", "energy_above_hull_meV_per_atom": 0}, "notes_on_the_results": {"notes": ["By their coarse meshes of k-points, the list's energies can be several meV off.", "Learned potentials relaxed some other structures of this formula and put them higher, and DFT didn't calculate them, so one may still be lower.", "Spins are opposed in half of the Co–Co pairs at 5.11 Å and in half at 5.43 Å. The spins form alternating (011) layers, 4.4 Å apart.", "This is the lowest state found from 14 collinear starts. The list's distances and energies, per Co, are from rougher runs with fewer k-points, on the structure relaxed from parallel spins. With the full k-points, and relaxed only where that promised a gain, this state lies 1.5 meV per Co below parallel spins. Relaxing this order promised next to no gain, so its structure is the one to which the parallel start relaxed. The list leaves out further states, from −0.8 up.", "The electrons with a U may settle in several states, and this is the lowest that a search found in this cell."]}}